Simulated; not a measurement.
{"material": "amorphous Be₀.₅Lu₀.₅O₀.₇₆N₀.₃₃ on Si", "family": "amorphous insulators on silicon, germanium and other cubic channels", "design": {"channel": "Si", "host": "Be", "guest": "Lu", "share": 0.5, "nitrogen": 0.3}, "what": "one periodic stack of amorphous Be₀.₅Lu₀.₅O₀.₇₆N₀.₃₃ and Si(001), with two interfaces", "formula": "Be33Lu33N25O61Si88", "method": "A stack is periodic, with two abrupt interfaces on Si(001), and has no native oxide, interlayer, hydrogen or fixed charge. The insulator has just enough extra anions to take the electrons of the faces' cut bonds. The insulator was melted and quenched between the faces by the learned potential PET-MAD, with every mass set to 25 u, under restraints that keep the channel whole, its back bonds free of anions, the anions apart and the film unpolarised. Then r²SCAN relaxed it for up to about eight steps at one k-point, with the channel's inner planes held, and lined up the two sides by the potentials at their atoms. The insulator's edges are medians over 6 cells of the glass alone, which PET-MAD quenched and r²SCAN relaxed. They are from PBE0 with 1/ε∞ of exact exchange, in one snapshot of PET-MAD's zero-point and 300 K vibrations. The channel's edges are HSE06's at r²SCAN's lattice, with the valence edge raised as spin–orbit coupling raises r²SCAN's. The code is our DFT code, but for the channel's lattice and spin–orbit shift and the glass's ε∞, which are VASP's.", "check_against_measurements": {"summary": "This method failed its check, against internal photoemission from one group on 12 channels and photoemission from seven groups on silicon. Between channels, a change in the insulator's conduction edge over the channel's valence edge was 0.68 eV off (root mean square), where 0.5 was allowed and predicting no change gives 0.70. A change of insulator was 0.69 eV off for electrons, against 0.64, and 0.87 for holes, against 0.92. Without silica, both were about twice as far off as predicting no change. Against internal photoemission, the conduction edges of insulators other than silica lay 0.5 eV too low on silicon, on average, and 0.5 eV too high on germanium. Barriers for holes were 0.7 eV too high on average, and Al₂O₃'s and HfO₂'s on silicon 0.9 to 2.3 eV too high. Nine of the alloy channels weren't compared, SiGe among them. The channel's gap, which the barrier for electrons subtracts, is unchecked, as are the density, the permittivity and the bonds.", "properties": {}}, "caveats": ["The potential feels no long-range field, and it sets where the ions near the interface end up, and so the interface's dipole. Melting eight pairs again in r²SCAN moved their mean barriers by up to 0.7 eV, and the standard errors leave that out.", "A stack has a gap if r²SCAN gives it over 0.3 eV at its one k-point. The others are averaged in, and the mean is unsound if they are the majority.", "By our own rule, a cell is partly crystallised if its cations' strongest Bragg peak is over half a perfect crystal's. Glassy ones have 0.15 to 0.4 of it, and some lie between.", "The hybrid's gaps of these glasses can miss those of real films by about 2 eV either way. Silica's is 9.9 eV against a measured 8.9 (Afanas'ev and Stesmans, 2000)."], "against_photoemission": "This very pair wasn't compared. In the check's LaLuO₃ on Si, the insulator's conduction edge over the channel's valence edge is 0.12 eV below one group's measured value, and the barrier for holes is 0.21 eV above what follows from that group's gap of the insulator. In the check's Lu₂O₃ on Si, the insulator's conduction edge over the channel's valence edge is 0.32 eV below one group's measured value, and the barrier for holes is 0.57 eV above what follows from that group's gap of the insulator. Nitrogen moves the valence edge, and this design may miss by another amount.", "this_stack": {"electron_barrier_ev": 1.398, "hole_barrier_ev": 1.974, "r2scan_gap_at_one_k_point_ev": 0.617}, "mean_of_all_stacks": {"electron_barrier_ev": 1.691, "hole_barrier_ev": 1.682, "percent_with_a_gap": 50.0}, "partly_crystallised": false, "strongest_bragg_peak_of_the_cations": 0.159, "mean_atom_of_the_channel_faces": {"bonds_to_insulator_anions": 1.938, "bonds_to_insulator_cations": 0.0, "bonds_along_the_face": 0.0, "share_with_under_four_bonds": 0.062}, "largest_force_left_ev_angstrom": 0.08, "quench_ps": 14.4, "structure_from_learned_potential": {"lattice_angstrom": [[10.88, 0.0, 0.0], [0.0, 10.88, 0.0], [0.0, 0.0, 30.86]], "sites_fractional": [["Si", 0.0468, 0.044, 0.4477], ["Si", 0.2518, 0.2453, 0.4323], ["Si", 0.9947, 0.465, 0.4414], ["Si", 0.2769, 0.7643, 0.4419], ["Si", 0.4754, 0.9826, 0.4394], ["Si", 0.7924, 0.2555, 0.4465], ["Si", 0.4602, 0.448, 0.4404], ["Si", 0.7352, 0.7267, 0.4305], ["Si", 0.1234, 0.3687, 0.3914], ["Si", 0.3771, 0.1179, 0.3914], ["Si", 0.1286, 0.8779, 0.402], ["Si", 0.3782, 0.6153, 0.3976], ["Si", 0.63, 0.3585, 0.404], ["Si", 0.8925, 0.1237, 0.3984], ["Si", 0.6239, 0.8779, 0.3963], ["Si", 0.8876, 0.6154, 0.3977], ["Si", 0.9976, 0.2476, 0.3498], ["Si", 0.2452, 0.9951, 0.3517], ["Si", 0.0039, 0.7532, 0.3548], ["Si", 0.2488, 0.5019, 0.3518], ["Si", 0.506, 0.2492, 0.3529], ["Si", 0.7554, 0.003, 0.3544], ["Si", 0.4994, 0.7461, 0.3529], ["Si", 0.7453, 0.495, 0.3558], ["Si", 0.125, 0.125, 0.3085], ["Si", 0.375, 0.375, 0.3085], ["Si", 0.125, 0.625, 0.3085], ["Si", 0.375, 0.875, 0.3085], ["Si", 0.625, 0.125, 0.3085], ["Si", 0.875, 0.375, 0.3085], ["Si", 0.625, 0.625, 0.3085], ["Si", 0.875, 0.875, 0.3085], ["Si", 0.0, 0.0, 0.2644], ["Si", 0.25, 0.25, 0.2644], ["Si", 0.0, 0.5, 0.2644], ["Si", 0.25, 0.75, 0.2644], ["Si", 0.5, 0.0, 0.2644], ["Si", 0.75, 0.25, 0.2644], ["Si", 0.5, 0.5, 0.2644], ["Si", 0.75, 0.75, 0.2644], ["Si", 0.125, 0.375, 0.2203], ["Si", 0.375, 0.125, 0.2203], ["Si", 0.125, 0.875, 0.2203], ["Si", 0.375, 0.625, 0.2203], ["Si", 0.625, 0.375, 0.2203], ["Si", 0.875, 0.125, 0.2203], ["Si", 0.625, 0.875, 0.2203], ["Si", 0.875, 0.625, 0.2203], ["Si", 0.0, 0.25, 0.1763], ["Si", 0.25, 0.0, 0.1763], ["Si", 0.0, 0.75, 0.1763], ["Si", 0.25, 0.5, 0.1763], ["Si", 0.5, 0.25, 0.1763], ["Si", 0.75, 0.0, 0.1763], ["Si", 0.5, 0.75, 0.1763], ["Si", 0.75, 0.5, 0.1763], ["Si", 0.125, 0.125, 0.1322], ["Si", 0.375, 0.375, 0.1322], ["Si", 0.125, 0.625, 0.1322], ["Si", 0.375, 0.875, 0.1322], ["Si", 0.625, 0.125, 0.1322], ["Si", 0.875, 0.375, 0.1322], ["Si", 0.625, 0.625, 0.1322], ["Si", 0.875, 0.875, 0.1322], ["Si", 0.0057, 0.9993, 0.0869], ["Si", 0.244, 0.2522, 0.0861], ["Si", 0.9964, 0.5081, 0.0886], ["Si", 0.2553, 0.7427, 0.086], ["Si", 0.4953, 0.0085, 0.0888], ["Si", 0.7474, 0.2465, 0.0868], ["Si", 0.5051, 0.4953, 0.0879], ["Si", 0.7527, 0.7457, 0.0889], ["Si", 0.1209, 0.3911, 0.0442], ["Si", 0.3688, 0.1248, 0.0406], ["Si", 0.1264, 0.8662, 0.0416], ["Si", 0.3931, 0.6209, 0.0415], ["Si", 0.6168, 0.3653, 0.0408], ["Si", 0.886, 0.1331, 0.0438], ["Si", 0.6334, 0.8863, 0.0511], ["Si", 0.8708, 0.6224, 0.041], ["Si", 0.9804, 0.2855, 0.999], ["Si", 0.2823, 0.9581, 0.9991], ["Si", 0.9801, 0.7652, 0.9955], ["Si", 0.2707, 0.4869, 0.9984], ["Si", 0.4594, 0.2743, 0.9937], ["Si", 0.7763, 0.9843, 0.0062], ["Si", 0.5175, 0.7724, 0.004], ["Si", 0.7649, 0.4676, 0.9993], ["Lu", 0.2384, 0.1931, 0.9369], ["Be", 0.1901, 0.9861, 0.8968], ["O", 0.867, 0.9185, 0.6326], ["O", 0.5177, 0.1182, 0.6975], ["N", 0.8671, 0.3696, 0.9738], ["N", 0.7948, 0.1646, 0.8092], ["N", 0.9904, 0.3165, 0.7502], ["Be", 0.6181, 0.4568, 0.7132], ["Lu", 0.194, 0.5515, 0.6996], ["Lu", 0.898, 0.4531, 0.6676], ["O", 0.9997, 0.595, 0.708], ["O", 0.289, 0.0838, 0.8721], ["Be", 0.1033, 0.6679, 0.5791], ["O", 0.0772, 0.2219, 0.9671], ["O", 0.6791, 0.6699, 0.4733], ["Be", 0.088, 0.1295, 0.6009], ["Be", 0.4041, 0.9725, 0.576], ["N", 0.8712, 0.6641, 0.8039], ["O", 0.2456, 0.9893, 0.9487], ["Lu", 0.6151, 0.2347, 0.6481], ["Be", 0.3486, 0.2474, 0.5838], ["Be", 0.2598, 0.8137, 0.5253], ["O", 0.442, 0.8403, 0.8744], ["O", 0.8074, 0.27, 0.6702], ["O", 0.7715, 0.1734, 0.4906], ["Be", 0.4827, 0.0908, 0.745], ["Be", 0.7967, 0.0328, 0.6009], ["O", 0.6836, 0.52, 0.5413], ["N", 0.9186, 0.8194, 0.8688], ["O", 0.1981, 0.3117, 0.8798], ["O", 0.2034, 0.1949, 0.7213], ["Be", 0.1685, 0.1653, 0.8565], ["Be", 0.4034, 0.3914, 0.6648], ["Be", 0.6212, 0.5709, 0.5013], ["N", 0.71, 0.6646, 0.8847], ["O", 0.8853, 0.3724, 0.4591], ["O", 0.0185, 0.9213, 0.7077], ["O", 0.3458, 0.388, 0.7186], ["Lu", 0.3805, 0.8251, 0.7408], ["N", 0.9336, 0.9388, 0.7879], ["Be", 0.8936, 0.9195, 0.7363], ["N", 0.8126, 0.0625, 0.725], ["Lu", 0.9505, 0.7599, 0.6719], ["N", 0.5439, 0.8917, 0.5643], ["N", 0.7794, 0.99, 0.5486], ["Be", 0.8256, 0.6954, 0.8536], ["Lu", 0.944, 0.0775, 0.6676], ["O", 0.5697, 0.1186, 0.8525], ["O", 0.4135, 0.1216, 0.5612], ["O", 0.6157, 0.8014, 0.6476], ["O", 0.3679, 0.3838, 0.5602], ["O", 0.4778, 0.6004, 0.9187], ["N", 0.933, 0.1338, 0.5986], ["Lu", 0.5187, 0.6673, 0.8555], ["Be", 0.3216, 0.566, 0.5984], ["O", 0.7093, 0.0243, 0.9614], ["O", 0.9751, 0.0048, 0.4939], ["Lu", 0.3988, 0.5138, 0.7718], ["Lu", 0.233, 0.8654, 0.6372], ["O", 0.7958, 0.8132, 0.7187], ["N", 0.4469, 0.637, 0.5886], ["N", 0.9404, 0.4134, 0.5969], ["Be", 0.6905, 0.8728, 0.5551], ["Lu", 0.2206, 0.7224, 0.8202], ["O", 0.2838, 0.6236, 0.8725], ["O", 0.1976, 0.5625, 0.5704], ["N", 0.2264, 0.7103, 0.4917], ["O", 0.767, 0.7622, 0.5734], ["Lu", 0.1424, 0.3902, 0.6054], ["O", 0.7711, 0.4831, 0.7214], ["O", 0.2623, 0.9008, 0.7918], ["Lu", 0.8384, 0.4644, 0.9067], ["O", 0.3786, 0.8731, 0.4562], ["O", 0.5255, 0.9512, 0.7561], ["Be", 0.322, 0.2573, 0.7441], ["Be", 0.0353, 0.7936, 0.9004], ["Be", 0.5597, 0.925, 0.6181], ["O", 0.813, 0.6323, 0.6382], ["Lu", 0.9992, 0.5097, 0.7799], ["O", 0.6632, 0.0391, 0.6286], ["N", 0.027, 0.7187, 0.9463], ["N", 0.1958, 0.5691, 0.7727], ["O", 0.3985, 0.2669, 0.6344], ["Be", 0.0695, 0.3844, 0.8749], ["Lu", 0.764, 0.8465, 0.9187], ["O", 0.4938, 0.2041, 0.948], ["O", 0.76, 0.0171, 0.879], ["O", 0.6101, 0.7529, 0.9623], ["O", 0.6992, 0.5234, 0.9554], ["Lu", 0.6579, 0.1637, 0.9171], ["O", 0.6334, 0.266, 0.5805], ["Be", 0.0977, 0.2962, 0.7155], ["Lu", 0.4126, 0.0043, 0.8299], ["N", 0.0783, 0.7504, 0.6191], ["O", 0.0373, 0.4918, 0.906], ["Lu", 0.4946, 0.6353, 0.6601], ["Lu", 0.2449, 0.0966, 0.5265], ["O", 0.8686, 0.873, 0.9843], ["O", 0.2751, 0.9532, 0.706], ["O", 0.4917, 0.5192, 0.488], ["Be", 0.4905, 0.7599, 0.5701], ["Lu", 0.7411, 0.6537, 0.7501], ["Be", 0.9171, 0.8083, 0.8131], ["O", 0.3077, 0.4944, 0.642], ["Lu", 0.5474, 0.2845, 0.8124], ["N", 0.1629, 0.1434, 0.4621], ["Be", 0.8412, 0.056, 0.7758], ["O", 0.5526, 0.599, 0.731], ["O", 0.7367, 0.3123, 0.8785], ["O", 0.5236, 0.0606, 0.4792], ["O", 0.4588, 0.4503, 0.836], ["O", 0.3918, 0.8513, 0.9856], ["O", 0.3242, 0.7101, 0.6864], ["N", 0.4057, 0.1763, 0.7787], ["O", 0.0757, 0.5185, 0.4822], ["O", 0.2262, 0.5692, 0.9549], ["N", 0.5572, 0.4395, 0.66], ["Be", 0.7035, 0.0844, 0.8398], ["Lu", 0.321, 0.7616, 0.9218], ["Lu", 0.3227, 0.1115, 0.6672], ["Be", 0.7333, 0.746, 0.623], ["O", 0.4124, 0.6996, 0.7961], ["Lu", 0.6074, 0.1075, 0.5384], ["Lu", 0.1395, 0.0191, 0.7561], ["O", 0.0958, 0.3785, 0.6735], ["Lu", 0.851, 0.5744, 0.5681], ["O", 0.0848, 0.0863, 0.8937], ["Lu", 0.9464, 0.024, 0.852], ["Lu", 0.9509, 0.8771, 0.5688], ["Be", 0.8348, 0.2821, 0.8417], ["Lu", 0.7934, 0.2708, 0.7405], ["Be", 0.0159, 0.2652, 0.7997], ["Lu", 0.5464, 0.4402, 0.5816], ["O", 0.1676, 0.844, 0.884], ["Lu", 0.3443, 0.4595, 0.8992], ["Lu", 0.6607, 0.9597, 0.6979], ["O", 0.0062, 0.6899, 0.5395], ["O", 0.6052, 0.3546, 0.7531], ["N", 0.3385, 0.3576, 0.458], ["Lu", 0.2955, 0.4956, 0.5094], ["N", 0.3452, 0.3678, 0.9717], ["O", 0.1371, 0.0462, 0.6399], ["O", 0.0969, 0.1496, 0.8118], ["Be", 0.9039, 0.2746, 0.5939], ["Be", 0.0902, 0.6501, 0.501], ["N", 0.2621, 0.9135, 0.5597], ["Be", 0.85, 0.0628, 0.5105], ["O", 0.4157, 0.9613, 0.6294], ["Be", 0.6201, 0.6277, 0.9332], ["Be", 0.0905, 0.5872, 0.9367], ["N", 0.1891, 0.2156, 0.5779], ["N", 0.9627, 0.3593, 0.8386]]}, "structure_after_r2scan": {"lattice_angstrom": [[10.88, 0.0, 0.0], [0.0, 10.88, 0.0], [0.0, 0.0, 30.86]], "sites_fractional": [["Si", 0.0442, 0.047, 0.4483], ["Si", 0.2493, 0.2486, 0.4327], ["Si", 0.9929, 0.4695, 0.4409], ["Si", 0.2773, 0.7674, 0.4421], ["Si", 0.4736, 0.9867, 0.439], ["Si", 0.791, 0.2609, 0.4458], ["Si", 0.4578, 0.4498, 0.4412], ["Si", 0.7309, 0.7275, 0.4298], ["Si", 0.1223, 0.3717, 0.3917], ["Si", 0.3749, 0.1215, 0.3917], ["Si", 0.1278, 0.8802, 0.4027], ["Si", 0.3781, 0.6166, 0.3981], ["Si", 0.6278, 0.3602, 0.4043], ["Si", 0.8916, 0.1268, 0.3987], ["Si", 0.6228, 0.8823, 0.3963], ["Si", 0.8869, 0.6184, 0.3974], ["Si", 0.9984, 0.249, 0.3498], ["Si", 0.2453, 0.9964, 0.3518], ["Si", 0.0049, 0.7553, 0.3545], ["Si", 0.2492, 0.503, 0.3517], ["Si", 0.5053, 0.2491, 0.3527], ["Si", 0.7565, 0.0045, 0.354], ["Si", 0.4998, 0.7466, 0.3529], ["Si", 0.7445, 0.4951, 0.3555], ["Si", 0.125, 0.125, 0.3085], ["Si", 0.375, 0.375, 0.3085], ["Si", 0.125, 0.625, 0.3085], ["Si", 0.375, 0.875, 0.3085], ["Si", 0.625, 0.125, 0.3085], ["Si", 0.875, 0.375, 0.3085], ["Si", 0.625, 0.625, 0.3085], ["Si", 0.875, 0.875, 0.3085], ["Si", 0.0, 0.0, 0.2644], ["Si", 0.25, 0.25, 0.2644], ["Si", 0.0, 0.5, 0.2644], ["Si", 0.25, 0.75, 0.2644], ["Si", 0.5, 0.0, 0.2644], ["Si", 0.75, 0.25, 0.2644], ["Si", 0.5, 0.5, 0.2644], ["Si", 0.75, 0.75, 0.2644], ["Si", 0.125, 0.375, 0.2203], ["Si", 0.375, 0.125, 0.2203], ["Si", 0.125, 0.875, 0.2203], ["Si", 0.375, 0.625, 0.2203], ["Si", 0.625, 0.375, 0.2203], ["Si", 0.875, 0.125, 0.2203], ["Si", 0.625, 0.875, 0.2203], ["Si", 0.875, 0.625, 0.2203], ["Si", 0.0, 0.25, 0.1763], ["Si", 0.25, 0.0, 0.1763], ["Si", 0.0, 0.75, 0.1763], ["Si", 0.25, 0.5, 0.1763], ["Si", 0.5, 0.25, 0.1763], ["Si", 0.75, 0.0, 0.1763], ["Si", 0.5, 0.75, 0.1763], ["Si", 0.75, 0.5, 0.1763], ["Si", 0.125, 0.125, 0.1322], ["Si", 0.375, 0.375, 0.1322], ["Si", 0.125, 0.625, 0.1322], ["Si", 0.375, 0.875, 0.1322], ["Si", 0.625, 0.125, 0.1322], ["Si", 0.875, 0.375, 0.1322], ["Si", 0.625, 0.625, 0.1322], ["Si", 0.875, 0.875, 0.1322], ["Si", 0.0047, 0.9998, 0.0873], ["Si", 0.2426, 0.2534, 0.0863], ["Si", 0.9956, 0.5083, 0.0889], ["Si", 0.2538, 0.744, 0.0863], ["Si", 0.4944, 0.009, 0.0891], ["Si", 0.7464, 0.2469, 0.0871], ["Si", 0.5037, 0.4961, 0.088], ["Si", 0.752, 0.746, 0.0893], ["Si", 0.1185, 0.3911, 0.0442], ["Si", 0.3667, 0.1253, 0.0407], ["Si", 0.1227, 0.8655, 0.0418], ["Si", 0.39, 0.6218, 0.0419], ["Si", 0.6137, 0.3646, 0.0411], ["Si", 0.885, 0.1338, 0.0441], ["Si", 0.6313, 0.886, 0.0518], ["Si", 0.8679, 0.6216, 0.0413], ["Si", 0.9778, 0.2863, 0.9991], ["Si", 0.2781, 0.9591, 0.9999], ["Si", 0.9748, 0.7648, 0.9959], ["Si", 0.2672, 0.4886, 0.9989], ["Si", 0.455, 0.2744, 0.9935], ["Si", 0.773, 0.985, 0.0073], ["Si", 0.5141, 0.7737, 0.005], ["Si", 0.761, 0.4671, 0.9997], ["Lu", 0.2357, 0.1934, 0.9373], ["Be", 0.1836, 0.9879, 0.8973], ["O", 0.8605, 0.9269, 0.6323], ["O", 0.5118, 0.1259, 0.6978], ["N", 0.8632, 0.3699, 0.9745], ["N", 0.7839, 0.1712, 0.8098], ["N", 0.9847, 0.3243, 0.7508], ["Be", 0.6123, 0.4672, 0.713], ["Lu", 0.1896, 0.558, 0.7008], ["Lu", 0.8943, 0.4594, 0.6677], ["O", 0.9957, 0.6036, 0.7081], ["O", 0.2821, 0.0849, 0.8725], ["Be", 0.0975, 0.6767, 0.5783], ["O", 0.0735, 0.2223, 0.9669], ["O", 0.6757, 0.6743, 0.4731], ["Be", 0.0823, 0.1369, 0.6021], ["Be", 0.3994, 0.9803, 0.5762], ["N", 0.8627, 0.669, 0.804], ["O", 0.241, 0.989, 0.9493], ["Lu", 0.6093, 0.2425, 0.6485], ["Be", 0.3428, 0.2546, 0.5846], ["Be", 0.2556, 0.8202, 0.5257], ["O", 0.4358, 0.8414, 0.8738], ["O", 0.8018, 0.2767, 0.671], ["O", 0.7676, 0.181, 0.4903], ["Be", 0.478, 0.0962, 0.7451], ["Be", 0.7905, 0.0398, 0.6012], ["O", 0.6812, 0.527, 0.5417], ["N", 0.9128, 0.8224, 0.8688], ["O", 0.1916, 0.3127, 0.8805], ["O", 0.1978, 0.2016, 0.7227], ["Be", 0.1611, 0.1673, 0.8574], ["Be", 0.399, 0.3991, 0.6649], ["Be", 0.6184, 0.5753, 0.5015], ["N", 0.7065, 0.6657, 0.8859], ["O", 0.8844, 0.3766, 0.4589], ["O", 0.0119, 0.9294, 0.7081], ["O", 0.3405, 0.3937, 0.7191], ["Lu", 0.3765, 0.8314, 0.7413], ["N", 0.9237, 0.9446, 0.7882], ["Be", 0.8866, 0.9274, 0.7364], ["N", 0.8061, 0.0701, 0.7254], ["Lu", 0.945, 0.7684, 0.6716], ["N", 0.5384, 0.9015, 0.5644], ["N", 0.7742, 0.9989, 0.5485], ["Be", 0.8204, 0.699, 0.8541], ["Lu", 0.9373, 0.0847, 0.6677], ["O", 0.5627, 0.1221, 0.8544], ["O", 0.4077, 0.1306, 0.561], ["O", 0.6098, 0.8089, 0.6474], ["O", 0.3576, 0.3943, 0.5622], ["O", 0.4738, 0.6022, 0.9192], ["N", 0.929, 0.1419, 0.5985], ["Lu", 0.5163, 0.6672, 0.8564], ["Be", 0.3181, 0.5696, 0.5976], ["O", 0.7056, 0.0251, 0.9625], ["O", 0.9719, 0.0103, 0.4948], ["Lu", 0.3994, 0.5162, 0.7721], ["Lu", 0.2275, 0.8718, 0.6374], ["O", 0.7904, 0.822, 0.7184], ["N", 0.442, 0.6447, 0.5878], ["N", 0.9378, 0.4226, 0.5968], ["Be", 0.685, 0.8817, 0.5551], ["Lu", 0.2204, 0.7251, 0.8207], ["O", 0.276, 0.626, 0.874], ["O", 0.192, 0.572, 0.5706], ["N", 0.2252, 0.7156, 0.492], ["O", 0.7623, 0.7715, 0.5733], ["Lu", 0.1408, 0.3988, 0.6058], ["O", 0.7647, 0.4901, 0.7207], ["O", 0.2578, 0.906, 0.7923], ["Lu", 0.8335, 0.4689, 0.9069], ["O", 0.3788, 0.8762, 0.4559], ["O", 0.5224, 0.9571, 0.7557], ["Be", 0.318, 0.2631, 0.7447], ["Be", 0.0294, 0.7953, 0.9004], ["Be", 0.5539, 0.9333, 0.6181], ["O", 0.8082, 0.6411, 0.6383], ["Lu", 0.994, 0.5166, 0.7803], ["O", 0.6572, 0.0472, 0.6286], ["N", 0.0176, 0.7189, 0.9462], ["N", 0.1909, 0.5732, 0.7737], ["O", 0.393, 0.2744, 0.6351], ["Be", 0.064, 0.3867, 0.8757], ["Lu", 0.7608, 0.848, 0.9197], ["O", 0.4879, 0.2049, 0.9474], ["O", 0.753, 0.0189, 0.8797], ["O", 0.6047, 0.7544, 0.9629], ["O", 0.6945, 0.5245, 0.9563], ["Lu", 0.6557, 0.1664, 0.9185], ["O", 0.6264, 0.2733, 0.5807], ["Be", 0.0939, 0.304, 0.7164], ["Lu", 0.4074, 0.0094, 0.8304], ["N", 0.0705, 0.7613, 0.6179], ["O", 0.0324, 0.4934, 0.9069], ["Lu", 0.4868, 0.6432, 0.6598], ["Lu", 0.238, 0.1022, 0.528], ["O", 0.8646, 0.8737, 0.9854], ["O", 0.2704, 0.9608, 0.7069], ["O", 0.4898, 0.5211, 0.4888], ["Be", 0.4862, 0.7686, 0.5703], ["Lu", 0.7363, 0.6614, 0.7489], ["Be", 0.9092, 0.8139, 0.8133], ["O", 0.3048, 0.5038, 0.6427], ["Lu", 0.5458, 0.2881, 0.8135], ["N", 0.16, 0.1465, 0.4623], ["Be", 0.8317, 0.0627, 0.7764], ["O", 0.547, 0.6084, 0.7306], ["O", 0.7317, 0.3162, 0.8795], ["O", 0.5196, 0.0672, 0.4787], ["O", 0.4555, 0.4543, 0.8373], ["O", 0.3888, 0.8533, 0.9867], ["O", 0.3166, 0.7188, 0.6869], ["N", 0.4026, 0.1813, 0.7793], ["O", 0.0733, 0.5247, 0.4816], ["O", 0.2209, 0.5715, 0.9559], ["N", 0.5529, 0.4475, 0.6603], ["Be", 0.6956, 0.0888, 0.8412], ["Lu", 0.3168, 0.7661, 0.9221], ["Lu", 0.3153, 0.1191, 0.6673], ["Be", 0.7276, 0.7542, 0.6227], ["O", 0.409, 0.7025, 0.7967], ["Lu", 0.6019, 0.1149, 0.5382], ["Lu", 0.1339, 0.0238, 0.7562], ["O", 0.0918, 0.3857, 0.6743], ["Lu", 0.8476, 0.5839, 0.5685], ["O", 0.0782, 0.0872, 0.8941], ["Lu", 0.9385, 0.028, 0.8524], ["Lu", 0.9454, 0.8853, 0.5678], ["Be", 0.8277, 0.2871, 0.8422], ["Lu", 0.7872, 0.2791, 0.741], ["Be", 0.0114, 0.2714, 0.8002], ["Lu", 0.5414, 0.4477, 0.5812], ["O", 0.1614, 0.8464, 0.8848], ["Lu", 0.338, 0.4627, 0.8999], ["Lu", 0.6551, 0.9676, 0.6976], ["O", 0.0019, 0.6987, 0.5381], ["O", 0.5979, 0.3701, 0.7551], ["N", 0.3359, 0.361, 0.4588], ["Lu", 0.2918, 0.5038, 0.5096], ["N", 0.3413, 0.3692, 0.9725], ["O", 0.1316, 0.0532, 0.6404], ["O", 0.09, 0.1541, 0.8124], ["Be", 0.904, 0.2829, 0.5928], ["Be", 0.0877, 0.6564, 0.5005], ["N", 0.2569, 0.9207, 0.5599], ["Be", 0.8454, 0.0707, 0.5105], ["O", 0.4096, 0.9694, 0.6296], ["Be", 0.6155, 0.6288, 0.9341], ["Be", 0.085, 0.5887, 0.9375], ["N", 0.1839, 0.2228, 0.5794], ["N", 0.9563, 0.3632, 0.8393]]}, "definitions": "The barrier for holes is the channel's valence edge less the insulator's, and that for electrons is the insulator's conduction edge less the channel's. By our own rule, the glass's valence edge passes over one filled level for every 20 anions, which in oxides usually puts it 0.2 to 0.7 eV under the highest, and with nitrogen can put it further. Its conduction edge passes over up to as many empty levels that are spread over fewer than ten atoms.", "run_times": ["r²SCAN and HSE06 on the channel's crystal in our DFT code (8 atoms): 26 s on 16 vCPUs (Intel Xeon).", "melt, quench and vibrations of the glass with PET-MAD, 6 runs (121 atoms): 2,492 to 4,053 s each on 4 vCPUs (AMD EPYC).", "r²SCAN relaxation of the glass in our DFT code, 6 runs (121 atoms): 238 to 1,007 s each on 16 vCPUs (AMD EPYC, Intel Xeon).", "levels of the glass in our DFT code, once with HSE06 and twice with dielectric-dependent PBE0, 6 runs (121 atoms): 530 to 794 s each on 16 vCPUs (AMD EPYC, Intel Xeon).", "melt and quench of the insulator on the channel with PET-MAD, 10 runs (240 atoms): 681 to 1,576 s each on 16 vCPUs (AMD EPYC, Intel Xeon).", "r²SCAN relaxation of the stack in our DFT code, 10 runs (240 atoms): 135 to 484 s each on 16 vCPUs (AMD EPYC, Intel Xeon)."]}